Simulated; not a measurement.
{"series": "HI* + F* → HF* + I* on Ru(0001)", "what_changes": "the layer that covers the face", "about": "These values are gathered from the members' own records, and the series may have further members that aren't given here. A pair of members is compared in the methods that have both. The methods disagree on it if two put it in opposite orders, each by more than any stated margin, and it's otherwise too close to tell if one is within that margin. Signs are counted likewise. A percentage is null where the mean size is within the margin. Agreement between methods doesn't show that they're right.", "quantities": [{"quantity": "the top above the reactants, in eV", "methods_and_checks": ["Plane-wave PAW DFT. rev-vdW-DF2 made the structures and vibrations, from starts that learned potentials proposed, and r²SCAN+rVV10, optB88-vdW and RPBE are single points on those structures. optB88-vdW is close kin to rev-vdW-DF2, so their agreement shows little. RPBE has no dispersion, so it binds large fragments too weakly, to the slab and to each other. A star marks what is adsorbed. Energies are electronic, with no zero-point energy unless they say so. PET-MAD ran with D3 dispersion. A covered cell keeps its whole layer, and no barrier to getting through that is counted. Against 15 barriers of small molecules on Ru, Rh, Ir and NiAl, derived from measurements (three are those of functionals that match molecular beams, one of them RPBE), the mean absolute error was 0.41 eV (46% of the mean size) in rev-vdW-DF2, 0.50 (55%) in r²SCAN+rVV10, 0.35 (39%) in optB88-vdW and 0.16 (18%) in RPBE. On average rev-vdW-DF2 put the 7 from the gas 0.56 eV (77%) too low, the 5 splittings on the surface 0.29 eV (31%) too low and the 3 recombinations 0.28 eV (22%) too high. In rev-vdW-DF2, 29 differences between them of over 0.2 eV (0.87 on average) were 58% off, and 86% had the right sign. So rev-vdW-DF2 missed our pass mark (0.2 eV and 25%, with differences under 50% off and 85% right in sign). RPBE met it. Trends between faces are barely tested. No measured case had a halogen, a precursor or a large ligand, or was on Mo or a silicide. That check is of clean faces. Among spectators only two values were checked, water's binding among O on Ru and CO's barrier to burning among O on Rh (with 0.44 of a layer, against the measured 0.5), and the mean absolute error was 0.18 eV (20% of the mean size) in rev-vdW-DF2, 0.33 (37%) in r²SCAN+rVV10, 0.18 (21%) in optB88-vdW and 0.27 (30%) in RPBE. These are too few for a pass."], "members": [{"member": "none", "rev-vdW-DF2": -0.18, "r²SCAN+rVV10": -0.2, "optB88-vdW": -0.14, "RPBE": -0.08}, {"member": "F*, 12 in the cell, or 11.8 a nm²", "note": "On the lowest proposed path DFT found no saddle, and its start relaxed straight to the products. Its own record lists doubts.", "r²SCAN+rVV10": 0.23, "optB88-vdW": 0.35, "RPBE": 0.6}]}]}